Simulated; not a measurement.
{"material": "Fm-3m PtSn₂(111) on P6₃/mmc Mg(0001)", "family": "joints between two conductors", "design": {"substrate": "Mg", "film": "PtSn2", "fit": 1}, "method": "One abrupt interface between two stoichiometric slabs in vacuum, at 0 K, with the film strained to the substrate. Indices are on the axes of each space group's standard setting. Each crystal was relaxed beforehand in r²SCAN+rVV10 in VASP. The learned potential PET-MAD ranked its faces and endings, and with D3 chose the arrangement, and but for magnetic metals and some other magnets set the film's thinning and inner displacements and each slab's far face, which DFT holds as they are. r²SCAN+rVV10 in our DFT code (PAW, 480 eV, dipole correction) relaxed up to 6 Å on each side of the interface, and the same atoms of each slab alone, for up to three pairs of endings. The values are those of the pair with the highest work of separation less the cost of its two cuts, which is the potential's less what the bare slabs gain in DFT.", "check_against_measurements": {"summary": "The works were compared with published values for 30 pairs. The 6 pairs of solid elements, whose values rest on estimated surface energies, were 0.27 J/m² off (root mean square), but the 24 of a metal on a carbide, nitride or boride, mostly measured as liquid drops and then raised by 28% (the median by which the solid metals' calculated surface energies exceed their liquids' measured surface tensions), were 1.3 J/m² too high on average, and their differences hardly beat predicting none (1.15 against 1.26 J/m²). The work functions of 41 faces, nearly all of elements, were 0.31 eV off, and 0.11 eV too low on average. Works between other compounds, and the distance, are unchecked. About a fifth of the library was added after this comparison: most of its magnets, ordered alloys and semimetals, every crystal of over 24 atoms, and those with Pr, Nd or a noble gas.", "properties": {"work of separation": {"bar": "missed, with an error in a change of 1.18 J/m², against a bar of 0.45 and 1.44 for predicting no change", "least_change_taken_as_resolved": "1.45 J/m²"}, "contact potential": {"bar": "missed, with an error in a change of 0.41 eV, against a bar of 0.30 and 0.82 for predicting no change", "least_change_taken_as_resolved": "0.45 eV"}}}, "warnings": ["Nothing tests how far the two crystals would react in time, or whether this interface could be grown. Other faces, endings or oxygen contents can give very different values."], "substrate": {"formula": "Mg", "space_group": "P6_3/mmc", "lattice_lengths_A": [3.142, 3.142, 5.236], "face": "(0001)", "cells_in_the_ending": 1, "outer_planes_before_relaxing": "Mg, Mg at 2.6 Å", "bare_work_function_eV": 3.87}, "film": {"formula": "PtSn2", "space_group": "Fm-3m", "lattice_lengths_A": [6.455, 6.455, 6.455], "face": "(111)", "cells_in_the_ending": 1, "outer_planes_before_relaxing": "Sn, Pt at 0.9 Å, Sn at 1.9 Å", "on_the_relaxed_bare_face": "each element's outermost atom lies at a depth of 0.0 Å for Sn and 1.1 Å for Pt", "note": "The lattice lengths are the unstrained crystal's, and the bare levels the strained film's.", "bare_work_function_eV": 4.32}, "fit": "9 cells of PtSn₂(111) on 19 of Mg(0001), with [1-10] along [7-810], in 162.4 Å² and 203 atoms; the film is strained by +0.0% and +0.0% in the plane and +0.2% along its normal", "values": {"work_of_separation_J_per_m2": 1.14, "shortest_distance_across_A": 2.78, "contact_potential_eV": 0.45}, "standard_errors": {}, "definitions": {"work_of_separation_J_per_m2": "The energy to part the interface into two relaxed slabs, with the film still strained.", "shortest_distance_across_A": "The shortest distance between an atom of the substrate and one of the film.", "contact_potential_eV": "The film's work function less the substrate's, on the bare faces that join."}, "search": ["the learned potential PET-MAD, with D3's dispersion, relaxed 32 placings, and has a work of separation of 1.37 J/m² for this one", "Mg ends, before relaxing and in one cell of its face, in Mg, Mg at 2.6 Å", "PtSn₂ ends, before relaxing and in one cell of its face, in Sn, Pt at 0.9 Å, Sn at 1.9 Å"], "other_endings": [], "bonding": "shortest distance across 2.78 Å (Sn–Mg, the film's atom first); contacts within 1.17 times their covalent radii and 0.7 Å of both atoms' shortest: Sn–Mg 13.5 per nm² at 2.78–3.26 Å, Pt–Mg 2.5 per nm² at 2.89–3.21 Å", "structure": {"cell_A": [[-1.571, -13.604, 0.0], [10.996, -8.163, 0.0], [0.0, 0.0, 40.32]], "symbols": "Mg Mg Mg Mg Mg Mg Mg Mg Mg Mg Mg Mg Mg Mg Mg Mg Mg Mg Mg Mg Mg Mg Mg Mg Mg Mg Mg Mg Mg Mg Mg Mg Mg Mg Mg Mg Mg Mg Mg Mg Mg Mg Mg Mg Mg Mg Mg Mg Mg Mg Mg Mg Mg Mg Mg Mg Mg Mg Mg Mg Mg Mg Mg Mg Mg Mg Mg Mg Mg Mg Mg Mg Mg Mg Mg Mg Mg Mg Mg Mg Mg Mg Mg Mg Mg Mg Mg Mg Mg Mg Mg Mg Mg Mg Mg Sn Pt Sn Sn Pt Sn Sn Pt Sn Sn Pt Sn Sn Pt Sn Sn Pt Sn Sn Pt Sn Sn Pt Sn Sn Pt Sn Sn Pt Sn Sn Pt Sn Sn Pt Sn Sn Pt Sn Sn Pt Sn Sn Pt Sn Sn Pt Sn Sn Pt Sn Sn Pt Sn Sn Pt Sn Sn Pt Sn Sn Pt Sn Sn Pt Sn Sn Pt Sn Sn Pt Sn Sn Pt Sn Sn Pt Sn Sn Pt Sn Sn Pt Sn Sn Pt Sn Sn Pt Sn Sn Pt Sn Sn Pt Sn Sn Pt Sn Sn Pt Sn Sn Pt Sn Sn Pt Sn", "substrate_atoms": 95, "positions_from_the_learned_potential_A": [[4.71, -15.42, 7.23], [3.14, -14.51, 9.85], [4.71, -15.42, 12.45], [3.18, -14.51, 14.98], [4.64, -15.55, 18.0], [3.14, -12.7, 7.23], [1.57, -11.79, 9.85], [3.14, -12.7, 12.45], [1.55, -11.79, 15.08], [3.23, -12.77, 17.49], [1.57, -9.98, 7.23], [0.0, -9.07, 9.85], [1.57, -9.98, 12.45], [0.03, -9.06, 15.05], [1.5, -9.79, 17.8], [9.43, -18.14, 7.23], [7.86, -17.23, 9.85], [9.43, -18.14, 12.45], [7.9, -17.22, 15.0], [9.39, -18.24, 17.57], [7.85, -15.42, 7.23], [6.28, -14.51, 9.85], [7.85, -15.42, 12.45], [6.28, -14.56, 15.11], [7.93, -15.36, 17.92], [6.28, -12.7, 7.23], [4.71, -11.79, 9.85], [6.28, -12.7, 12.45], [4.73, -11.78, 15.03], [6.3, -12.64, 17.54], [4.71, -9.98, 7.23], [3.14, -9.07, 9.85], [4.71, -9.98, 12.45], [3.13, -9.13, 15.02], [4.65, -10.06, 17.77], [3.14, -7.26, 7.23], [1.57, -6.35, 9.85], [3.14, -7.26, 12.45], [1.53, -6.32, 14.99], [3.17, -7.26, 17.27], [1.57, -4.53, 7.23], [0.0, -3.63, 9.85], [1.57, -4.53, 12.45], [0.06, -3.6, 15.05], [1.68, -4.51, 18.09], [0.0, -7.26, 7.23], [9.43, -14.51, 9.85], [-0.0, -7.26, 12.45], [9.4, -14.53, 15.03], [0.0, -7.17, 17.56], [9.43, -12.7, 7.23], [7.86, -11.79, 9.85], [9.43, -12.7, 12.45], [7.85, -11.79, 14.97], [9.41, -12.71, 17.39], [7.85, -9.98, 7.23], [6.28, -9.07, 9.85], [7.85, -9.98, 12.45], [6.25, -9.05, 15.09], [7.92, -9.98, 17.52], [6.28, -7.26, 7.23], [4.71, -6.35, 9.85], [6.28, -7.26, 12.45], [4.78, -6.34, 15.0], [6.22, -7.24, 18.04], [4.71, -4.53, 7.23], [3.14, -3.63, 9.85], [4.71, -4.53, 12.45], [3.13, -3.71, 15.0], [4.74, -4.57, 17.6], [1.57, -15.42, 7.23], [0.0, -14.51, 9.85], [1.57, -15.42, 12.45], [-0.04, -14.46, 15.03], [1.55, -15.44, 17.27], [0.0, -12.7, 7.23], [9.43, -19.95, 9.85], [-0.0, -12.7, 12.45], [9.43, -19.95, 15.03], [0.2, -12.72, 17.88], [0.0, -1.81, 7.23], [9.43, -9.07, 9.85], [-0.0, -1.81, 12.45], [9.44, -9.1, 15.03], [-0.03, -1.79, 17.8], [9.43, -7.26, 7.23], [7.86, -6.35, 9.85], [9.43, -7.26, 12.45], [7.85, -6.38, 15.0], [9.38, -7.26, 17.5], [6.28, -18.14, 7.23], [4.71, -17.23, 9.85], [6.28, -18.14, 12.45], [4.67, -17.19, 15.02], [6.32, -18.1, 17.33], [0.91, -1.98, 33.09], [0.91, -13.46, 31.99], [9.29, -21.32, 31.21], [0.91, -13.46, 29.28], [9.28, -21.32, 28.36], [0.91, -1.97, 27.43], [9.28, -21.32, 25.56], [0.9, -1.96, 24.64], [0.9, -13.45, 23.72], [0.91, -1.96, 21.84], [0.88, -13.44, 20.93], [9.25, -21.31, 19.98], [0.39, -6.51, 33.09], [1.96, -4.39, 31.99], [10.34, -12.25, 31.21], [1.95, -4.39, 29.28], [10.33, -12.25, 28.36], [0.38, -6.5, 27.43], [10.33, -12.25, 25.56], [0.38, -6.51, 24.64], [1.95, -4.38, 23.75], [0.39, -6.52, 21.84], [1.94, -4.39, 21.0], [10.35, -12.23, 20.0], [-0.14, -11.05, 33.09], [1.43, -8.93, 31.99], [9.81, -16.79, 31.21], [1.43, -8.92, 29.28], [9.81, -16.78, 28.36], [-0.14, -11.04, 27.43], [9.81, -16.78, 25.56], [-0.14, -11.04, 24.63], [1.43, -8.92, 23.72], [-0.15, -11.04, 21.83], [1.43, -8.95, 20.93], [9.84, -16.77, 19.97], [8.24, -7.42, 33.09], [8.24, -18.9, 31.99], [5.63, -18.6, 31.21], [8.24, -18.9, 29.28], [5.62, -18.6, 28.36], [8.24, -7.41, 27.43], [5.62, -18.6, 25.56], [8.24, -7.41, 24.64], [8.24, -18.89, 23.73], [8.24, -7.39, 21.84], [8.24, -18.89, 20.94], [5.57, -18.58, 19.98], [7.72, -11.95, 33.09], [9.29, -9.83, 31.99], [6.67, -9.53, 31.21], [9.28, -9.83, 29.28], [6.67, -9.53, 28.36], [7.71, -11.94, 27.43], [6.67, -9.53, 25.56], [7.71, -11.95, 24.63], [9.28, -9.82, 23.73], [7.72, -11.95, 21.83], [9.28, -9.82, 20.94], [6.65, -9.52, 20.01], [7.2, -16.49, 33.09], [8.77, -14.37, 31.99], [6.15, -14.07, 31.21], [8.76, -14.36, 29.28], [6.14, -14.06, 28.36], [7.19, -16.48, 27.43], [6.14, -14.06, 25.56], [7.19, -16.48, 24.64], [8.76, -14.36, 23.72], [7.19, -16.49, 21.83], [8.76, -14.38, 20.92], [6.14, -14.05, 20.03], [4.58, -4.7, 33.09], [4.58, -16.18, 31.99], [1.96, -15.88, 31.21], [4.57, -16.18, 29.28], [1.95, -15.87, 28.36], [4.57, -4.69, 27.43], [1.95, -15.87, 25.56], [4.57, -4.69, 24.65], [4.57, -16.17, 23.73], [4.57, -4.68, 21.86], [4.56, -16.16, 20.97], [1.96, -15.92, 19.97], [4.05, -9.23, 33.09], [5.62, -7.11, 31.99], [3.01, -6.81, 31.21], [5.62, -7.11, 29.28], [3.0, -6.8, 28.36], [4.05, -9.22, 27.43], [3.0, -6.8, 25.56], [4.05, -9.23, 24.64], [5.62, -7.11, 23.74], [4.04, -9.21, 21.84], [5.63, -7.09, 20.97], [3.0, -6.77, 19.99], [3.53, -13.77, 33.09], [5.1, -11.65, 31.99], [2.48, -11.35, 31.21], [5.09, -11.64, 29.28], [2.48, -11.34, 28.36], [3.52, -13.76, 27.43], [2.48, -11.34, 25.56], [3.52, -13.75, 24.64], [5.09, -11.64, 23.72], [3.5, -13.75, 21.84], [5.09, -11.63, 20.94], [2.49, -11.37, 19.97]], "relaxed_positions_A": [[4.71, -15.42, 7.23], [3.14, -14.51, 9.85], [4.71, -15.42, 12.45], [3.19, -14.51, 14.98], [4.64, -15.57, 18.03], [3.14, -12.7, 7.23], [1.57, -11.79, 9.85], [3.14, -12.7, 12.45], [1.55, -11.79, 15.1], [3.23, -12.78, 17.51], [1.57, -9.98, 7.23], [0.0, -9.07, 9.85], [1.57, -9.98, 12.45], [0.03, -9.06, 15.05], [1.49, -9.79, 17.81], [9.43, -18.14, 7.23], [7.86, -17.23, 9.85], [9.43, -18.14, 12.45], [7.9, -17.21, 15.0], [9.39, -18.24, 17.57], [7.85, -15.42, 7.23], [6.28, -14.51, 9.85], [7.85, -15.42, 12.45], [6.29, -14.55, 15.13], [7.92, -15.38, 17.91], [6.28, -12.7, 7.23], [4.71, -11.79, 9.85], [6.28, -12.7, 12.45], [4.73, -11.78, 15.03], [6.29, -12.63, 17.53], [4.71, -9.98, 7.23], [3.14, -9.07, 9.85], [4.71, -9.98, 12.45], [3.13, -9.13, 15.01], [4.64, -10.05, 17.75], [3.14, -7.26, 7.23], [1.57, -6.35, 9.85], [3.14, -7.26, 12.45], [1.53, -6.31, 15.0], [3.17, -7.26, 17.27], [1.57, -4.53, 7.23], [0.0, -3.63, 9.85], [1.57, -4.53, 12.45], [0.06, -3.59, 15.07], [1.68, -4.5, 18.12], [0.0, -7.26, 7.23], [9.43, -14.51, 9.85], [0.0, -7.26, 12.45], [9.4, -14.53, 15.02], [0.01, -7.16, 17.57], [9.43, -12.7, 7.23], [7.86, -11.79, 9.85], [9.43, -12.7, 12.45], [7.85, -11.79, 14.96], [9.4, -12.71, 17.39], [7.85, -9.98, 7.23], [6.28, -9.07, 9.85], [7.85, -9.98, 12.45], [6.25, -9.04, 15.1], [7.92, -9.98, 17.52], [6.28, -7.26, 7.23], [4.71, -6.35, 9.85], [6.28, -7.26, 12.45], [4.78, -6.34, 15.0], [6.19, -7.24, 18.08], [4.71, -4.53, 7.23], [3.14, -3.63, 9.85], [4.71, -4.53, 12.45], [3.13, -3.7, 15.01], [4.72, -4.57, 17.59], [1.57, -15.42, 7.23], [0.0, -14.51, 9.85], [1.57, -15.42, 12.45], [-0.04, -14.46, 15.02], [1.55, -15.43, 17.28], [0.0, -12.7, 7.23], [9.43, -19.95, 9.85], [0.0, -12.7, 12.45], [9.43, -19.95, 15.04], [0.19, -12.72, 17.9], [0.0, -1.81, 7.23], [9.43, -9.07, 9.85], [0.0, -1.81, 12.45], [9.44, -9.09, 15.03], [-0.02, -1.78, 17.78], [9.43, -7.26, 7.23], [7.86, -6.35, 9.85], [9.43, -7.26, 12.45], [7.85, -6.38, 15.0], [9.37, -7.26, 17.51], [6.28, -18.14, 7.23], [4.71, -17.23, 9.85], [6.28, -18.14, 12.45], [4.67, -17.19, 15.02], [6.32, -18.1, 17.33], [0.91, -1.98, 33.11], [0.91, -13.47, 32.01], [9.29, -21.33, 31.23], [0.9, -13.46, 29.3], [9.28, -21.32, 28.38], [0.9, -1.97, 27.45], [9.28, -21.32, 25.58], [0.9, -1.97, 24.67], [0.9, -13.46, 23.72], [0.91, -1.97, 21.84], [0.87, -13.44, 20.96], [9.23, -21.31, 20.01], [0.39, -6.52, 33.11], [1.96, -4.4, 32.01], [10.34, -12.26, 31.23], [1.95, -4.39, 29.3], [10.33, -12.25, 28.38], [0.38, -6.51, 27.45], [10.33, -12.25, 25.58], [0.38, -6.52, 24.66], [1.95, -4.4, 23.75], [0.39, -6.52, 21.84], [1.94, -4.4, 21.0], [10.32, -12.23, 20.01], [-0.14, -11.05, 33.11], [1.43, -8.93, 32.01], [9.81, -16.79, 31.23], [1.43, -8.93, 29.3], [9.81, -16.79, 28.38], [-0.14, -11.04, 27.45], [9.81, -16.79, 25.58], [-0.14, -11.04, 24.66], [1.43, -8.93, 23.73], [-0.14, -11.04, 21.83], [1.44, -8.95, 20.97], [9.83, -16.76, 19.98], [8.24, -7.42, 33.11], [8.24, -18.91, 32.01], [5.62, -18.6, 31.23], [8.24, -18.9, 29.3], [5.62, -18.6, 28.38], [8.24, -7.41, 27.45], [5.62, -18.6, 25.58], [8.24, -7.41, 24.66], [8.24, -18.9, 23.74], [8.24, -7.4, 21.85], [8.24, -18.88, 21.0], [5.58, -18.56, 19.99], [7.72, -11.96, 33.11], [9.29, -9.84, 32.01], [6.67, -9.54, 31.23], [9.28, -9.83, 29.3], [6.66, -9.53, 28.38], [7.71, -11.95, 27.45], [6.66, -9.53, 25.58], [7.71, -11.95, 24.66], [9.28, -9.83, 23.74], [7.72, -11.95, 21.85], [9.28, -9.83, 21.02], [6.65, -9.53, 20.03], [7.19, -16.49, 33.11], [8.76, -14.37, 32.01], [6.15, -14.07, 31.23], [8.76, -14.37, 29.3], [6.14, -14.06, 28.38], [7.19, -16.48, 27.45], [6.14, -14.06, 25.58], [7.19, -16.48, 24.66], [8.76, -14.37, 23.73], [7.18, -16.49, 21.84], [8.75, -14.38, 20.98], [6.14, -14.03, 20.04], [4.58, -4.7, 33.11], [4.58, -16.19, 32.01], [1.96, -15.88, 31.23], [4.57, -16.18, 29.3], [1.95, -15.88, 28.38], [4.57, -4.69, 27.45], [1.95, -15.88, 25.58], [4.57, -4.69, 24.66], [4.57, -16.18, 23.74], [4.57, -4.69, 21.85], [4.55, -16.14, 20.99], [1.95, -15.9, 19.99], [4.05, -9.24, 33.11], [5.62, -7.12, 32.01], [3.01, -6.81, 31.23], [5.62, -7.11, 29.3], [3.0, -6.81, 28.38], [4.05, -9.23, 27.45], [3.0, -6.81, 25.58], [4.05, -9.23, 24.66], [5.62, -7.11, 23.74], [4.05, -9.21, 21.85], [5.64, -7.09, 20.99], [3.01, -6.79, 20.0], [3.53, -13.77, 33.11], [5.1, -11.65, 32.01], [2.48, -11.35, 31.23], [5.09, -11.65, 29.3], [2.48, -11.34, 28.38], [3.52, -13.76, 27.45], [2.48, -11.34, 25.58], [3.52, -13.76, 24.67], [5.09, -11.65, 23.74], [3.49, -13.75, 21.84], [5.09, -11.63, 21.02], [2.5, -11.36, 19.99]], "largest_force_eV_per_A": 0.059}, "run_times": ["structure search with the learned potential PET-MAD and D3 (203 atoms): 210 s on 16 vCPUs (AMD EPYC).", "r²SCAN+rVV10 relaxation of a slab in our DFT code, 3 runs (95 to 203 atoms): 165 to 1,374 s each on 16 vCPUs (Intel Xeon).", "r²SCAN+rVV10 single point of a slab in our DFT code, 2 runs (108 to 203 atoms): 205 to 490 s each on 60 vCPUs (Intel Xeon).", "r²SCAN+rVV10 single point of a slab in our DFT code (95 atoms): 165 s on 16 vCPUs (Intel Xeon)."]}